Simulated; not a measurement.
{"formula": "ScZr2N3", "space_group": "Immm", "property": "phonon-limited electrical resistivity", "method": {"name": "Harmonic phonons and their coupling to the electrons by linear response in r²SCAN, without spin–orbit coupling, and then the Boltzmann equation, whose result our own script scales to the converged plasma energy", "program": "dft", "known_error": "In our tests it gave 0.35 to 1.6 times the measured resistivities of 37 compounds, and typically 0.85 times."}, "notes": ["The mesh of phonons stands for a supercell 11 Å wide. The electrons' smearing of 0.4 eV, with which the phonons were calculated, can hide a weak charge-density wave. For the sums over the Fermi surface, the phonons and their coupling were interpolated onto a much denser mesh.", "The resistivity that is given without an axis is the inverse of the conductivity's mean over directions, the mean free path is a mean too, and the plasma energy a root mean square.", "In our tests on 20 superconductors, λ in r²SCAN was typically 1.5 times the value inferred from experiment."], "caution": "Some of these results are doubtful; see the notes after them.", "values": {"resistivity_300K_microohm_cm": 13, "resistivity_by_axis_300K_microohm_cm": {"a": 12, "b": 12, "c": 16}, "resistivity_rise_300K_percent_per_K": 0.46, "resistivity_77K_microohm_cm": 0.82, "resistivity_of_8nm_wire_along_best_of_three_axes_300K_microohm_cm": 20, "current_weighted_mean_free_path_300K_nm": 7.8, "drude_lifetime_300K_fs": 7.8, "electronic_thermal_conductivity_by_wiedemann_franz_300K_W_per_m_K": 56, "plasma_energy_eV": 6.9, "plasma_energy_by_axis_eV": {"a": 7.4, "b": 7.3, "c": 6.0}, "root_mean_square_fermi_speed_1e6_m_per_s": 0.93, "states_of_both_spins_at_fermi_level_per_eV_per_atom": 0.25, "electron_phonon_coupling_lambda": 0.53, "transport_electron_phonon_coupling": 0.66, "phonon_energy_below_which_half_of_the_transport_coupling_lies_meV": 34, "phonon_energy_below_which_half_of_the_resistivity_at_77K_lies_meV": 23}, "structure": {"cell": {"a": 3.218, "b": 4.55, "c": 9.681}, "sites": [["Sc", "2a", 0, 0, 0], ["Zr", "4i", 0, 0, 0.3356], ["N", "2d", 0.5, 0, 0.5], ["N", "4j", 0.5, 0, 0.1644]], "relaxed_in": "r²SCAN", "starting_structure": "a calculated one from the Alexandria database"}, "ground_state": {"method": "r²SCAN", "program": "dft", "energy_above_hull_meV_per_atom": 2, "magnetic_order": "none"}, "notes_on_the_results": {"notes": ["In μΩ cm, the resistivity is 1207 times the transport coupling, λ_tr, over the square of the plasma energy in eV, times 0.81 for how fully 300 K excites the phonons, and times 0.97 for the rest: the current favours the states that scatter least, and the bands change within kT of the Fermi level. The rise with temperature and the value at 77 K are by Ziman's formula, which at 77 K lay 10 to 80% above the full Boltzmann equation in our tests.", "The wire is a square one along b, the best of three directions at right angles, whose walls scatter every electron diffusely. Wires in other directions may differ: in our two tests on cubic metals, they gave up to 7% more in NiAl, and about twice as much in ReO₃.", "The mean free path isn't scaled to the converged plasma energy, and its convergence with the mesh for the Fermi surface wasn't checked. With an eighth of the points on the mesh for the Fermi surface, the resistivity comes out 3% lower, and changes by up to 4% along single directions, and the wire's differs by 1%. The full mesh's density of states is within 3% of the converged one. The phonons' own mesh wasn't refined. At q = (0, 0.5, 0.5) and q = (0.5, 0, 0.5) in the reciprocal axes of the cell that is given, where a distortion would double the primitive cell, the phonons are merely interpolated, so an instability there could be missed."]}, "run_times": {"this_property": ["r²SCAN single point (6 atoms, 128 k-points): 5 s on 4 vCPUs (Intel Xeon Platinum 8488C).", "r²SCAN single point (6 atoms, 1,125 k-points): 5 s on 16 vCPUs (Intel Xeon).", "r²SCAN relaxation (6 atoms, 540 k-points, 2 steps): 9 s on 4 vCPUs (Intel Xeon 6975P-C).", "r²SCAN DFPT electron–phonon coupling with its ground state, Boltzmann resistivity and Eliashberg equations (6 atoms, 432 k-points, 16-point q-mesh, 8,192-point fine k- and q-mesh): 65 min on 16 vCPUs (AMD EPYC).", "Together these used 17 vCPU-hours."]}}